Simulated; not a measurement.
{"series": "Ions by the loss of NtBu from Mo(NtBu)2Fₙ, in the gas", "what_changes": "the number of F ligands, n", "about": "These values are gathered from the members' own records, and the series may have further members that aren't given here. A pair of members is compared in the methods that have both. The methods disagree on it if two put it in opposite orders, each by more than any stated margin, and it's otherwise too close to tell if one is within that margin. Signs are counted likewise. A percentage is null where the mean size is within the margin. Agreement between methods doesn't show that they're right.", "quantities": [{"quantity": "the threshold at 0 K of dissociative attachment, with the electron on what is lost, in eV", "methods_and_checks": ["A threshold is the least energy that an electron has to bring for the parts at rest, with no barrier or resonance calculated, and a negative one means that the step gives out energy. Single points in PySCF, in a triple-zeta basis with diffuse functions (quadruple zeta for CCSD(T)), on ωB97X-D3(BJ) structures, with a shared spin–orbit shift and, unless the value is vertical, zero-point energy. A member may never have been made. Each ion has the lowest form that any start reached. Other isomers weren't searched for, and may lie lower. Thresholds of attachment aren't checked against measurements."], "members": [{"member": "e⁻ + Mo(NtBu)2 → Mo(NtBu) + NtBu⁻", "note": "The methods disagree on the spin of Mo(NtBu)2: the singlet is lower in B2GP-PLYP-D3(BJ), by up to 0.08 eV. The relaxed Mo(NtBu)2 is taken as the triplet in every method. The methods disagree on the spin of Mo(NtBu): the quintet is lower in PBE0-D3(BJ) and r²SCAN-D4, by up to 0.35 eV. The relaxed Mo(NtBu) is taken as the triplet in every method. Its own record has more doubts.", "ωB97M-V": 4.27, "PBE0-D3(BJ)": 4.59, "r²SCAN-D4": 4.77, "B2GP-PLYP-D3(BJ)": 4.87}, {"member": "e⁻ + Mo(NtBu)2F2 → Mo(NtBu)F2 + NtBu⁻", "note": "The double hybrid lies 0.61 eV outside the other functionals' range for this value. Either side may be wrong, as where one determinant describes a species badly.", "ωB97M-V": 4.06, "PBE0-D3(BJ)": 4.22, "r²SCAN-D4": 4.33, "B2GP-PLYP-D3(BJ)": 4.94}], "agreement": {"margin": 0.05, "all methods": {"on_each_member's_sign": {"agree": 2, "disagree": 0}, "on_each_pair's_order": {"agree": 0, "disagree": 1}}, "PBE0-D3(BJ) against ωB97M-V": {"on_each_member's_sign": {"agree": 2, "disagree": 0}, "on_each_pair's_order": {"agree": 1, "disagree": 0}, "mean_difference": 0.24, "mean_absolute_difference_as_percent_of_the_mean_size": 5.8, "mean_absolute_difference_in_changes_between_members_as_percent_of_their_mean_size": 76.2}, "r²SCAN-D4 against ωB97M-V": {"on_each_member's_sign": {"agree": 2, "disagree": 0}, "on_each_pair's_order": {"agree": 1, "disagree": 0}, "mean_difference": 0.385, "mean_absolute_difference_as_percent_of_the_mean_size": 9.2, "mean_absolute_difference_in_changes_between_members_as_percent_of_their_mean_size": 109.5}, "B2GP-PLYP-D3(BJ) against ωB97M-V": {"on_each_member's_sign": {"agree": 2, "disagree": 0}, "on_each_pair's_order": {"agree": 0, "disagree": 1}, "mean_difference": 0.74, "mean_absolute_difference_as_percent_of_the_mean_size": 17.8, "mean_absolute_difference_in_changes_between_members_as_percent_of_their_mean_size": 133.3}}}, {"quantity": "the threshold at 0 K of dissociative ionisation, in eV", "methods_and_checks": ["A threshold is the least energy that an electron has to bring for the parts at rest, with no barrier or resonance calculated, and a negative one means that the step gives out energy. Single points in PySCF, in a triple-zeta basis with diffuse functions (quadruple zeta for CCSD(T)), on ωB97X-D3(BJ) structures, with a shared spin–orbit shift and, unless the value is vertical, zero-point energy. A member may never have been made. Each ion has the lowest form that any start reached. Other isomers weren't searched for, and may lie lower. The check that follows covers only the members that are marked as within it. On 16 measured thresholds of dissociative ionisation (of halomethanes, three hydrides and three carbonyls), ωB97M-V is off by a mean of 0.25 eV (2.1%), which passes the limit of 3% that was set beforehand, as do its trends."], "members": [{"member": "e⁻ + Mo(NtBu)2 → Mo(NtBu)⁺ + NtBu + 2 e⁻", "note": "The methods disagree on the spin of Mo(NtBu)2: the singlet is lower in B2GP-PLYP-D3(BJ), by up to 0.08 eV. The relaxed Mo(NtBu)2 is taken as the triplet in every method. In the reference determinant of B2GP-PLYP-D3(BJ), Mo(NtBu)⁺ is a mixture of spins (⟨S²⟩ is 4.16, against 3.75 for a pure quartet), which makes B2GP-PLYP-D3(BJ) less sure.", "ωB97M-V": 10.54, "PBE0-D3(BJ)": 10.45, "r²SCAN-D4": 10.57, "B2GP-PLYP-D3(BJ)": 11.12}, {"member": "e⁻ + Mo(NtBu)2F2 → Mo(NtBu)F2⁺ + NtBu + 2 e⁻", "note": "The double hybrid lies 0.68 eV outside the other functionals' range for this value. Either side may be wrong, as where one determinant describes a species badly. In the reference determinant of B2GP-PLYP-D3(BJ), Mo(NtBu)F2⁺ is a mixture of spins (⟨S²⟩ is 0.90, against 0.75 for a pure doublet), which makes B2GP-PLYP-D3(BJ) less sure.", "ωB97M-V": 12.27, "PBE0-D3(BJ)": 12.26, "r²SCAN-D4": 12.25, "B2GP-PLYP-D3(BJ)": 12.95}], "agreement": {"margin": 0.05, "all methods": {"on_each_member's_sign": {"agree": 2, "disagree": 0}, "on_each_pair's_order": {"agree": 1, "disagree": 0}}, "PBE0-D3(BJ) against ωB97M-V": {"on_each_member's_sign": {"agree": 2, "disagree": 0}, "on_each_pair's_order": {"agree": 1, "disagree": 0}, "mean_difference": -0.05, "mean_absolute_difference_as_percent_of_the_mean_size": 0.4, "mean_absolute_difference_in_changes_between_members_as_percent_of_their_mean_size": 4.6}, "r²SCAN-D4 against ωB97M-V": {"on_each_member's_sign": {"agree": 2, "disagree": 0}, "on_each_pair's_order": {"agree": 1, "disagree": 0}, "mean_difference": 0.005, "mean_absolute_difference_as_percent_of_the_mean_size": 0.2, "mean_absolute_difference_in_changes_between_members_as_percent_of_their_mean_size": 2.9}, "B2GP-PLYP-D3(BJ) against ωB97M-V": {"on_each_member's_sign": {"agree": 2, "disagree": 0}, "on_each_pair's_order": {"agree": 1, "disagree": 0}, "mean_difference": 0.63, "mean_absolute_difference_as_percent_of_the_mean_size": 5.5, "mean_absolute_difference_in_changes_between_members_as_percent_of_their_mean_size": 5.8}}}, {"quantity": "the threshold at 0 K of dissociative attachment, with the electron on what remains, in eV", "methods_and_checks": ["A threshold is the least energy that an electron has to bring for the parts at rest, with no barrier or resonance calculated, and a negative one means that the step gives out energy. Single points in PySCF, in a triple-zeta basis with diffuse functions (quadruple zeta for CCSD(T)), on ωB97X-D3(BJ) structures, with a shared spin–orbit shift and, unless the value is vertical, zero-point energy. A member may never have been made. Each ion has the lowest form that any start reached. Other isomers weren't searched for, and may lie lower. Thresholds of attachment aren't checked against measurements."], "members": [{"member": "e⁻ + Mo(NtBu)2 → Mo(NtBu)⁻ + NtBu", "note": "The methods disagree on the spin of Mo(NtBu)2: the singlet is lower in B2GP-PLYP-D3(BJ), by up to 0.08 eV. The relaxed Mo(NtBu)2 is taken as the triplet in every method. In the reference determinant of B2GP-PLYP-D3(BJ), Mo(NtBu)⁻ is a mixture of spins (⟨S²⟩ is 4.26, against 3.75 for a pure quartet), which makes B2GP-PLYP-D3(BJ) less sure.", "ωB97M-V": 3.75, "PBE0-D3(BJ)": 3.94, "r²SCAN-D4": 4.03, "B2GP-PLYP-D3(BJ)": 4.5}, {"member": "e⁻ + Mo(NtBu)2F2 → Mo(NtBu)F2⁻ + NtBu", "ωB97M-V": 3.04, "PBE0-D3(BJ)": 3.34, "r²SCAN-D4": 3.52, "B2GP-PLYP-D3(BJ)": 3.89}], "agreement": {"margin": 0.05, "all methods": {"on_each_member's_sign": {"agree": 2, "disagree": 0}, "on_each_pair's_order": {"agree": 1, "disagree": 0}}, "PBE0-D3(BJ) against ωB97M-V": {"on_each_member's_sign": {"agree": 2, "disagree": 0}, "on_each_pair's_order": {"agree": 1, "disagree": 0}, "mean_difference": 0.245, "mean_absolute_difference_as_percent_of_the_mean_size": 7.2, "mean_absolute_difference_in_changes_between_members_as_percent_of_their_mean_size": 15.5}, "r²SCAN-D4 against ωB97M-V": {"on_each_member's_sign": {"agree": 2, "disagree": 0}, "on_each_pair's_order": {"agree": 1, "disagree": 0}, "mean_difference": 0.38, "mean_absolute_difference_as_percent_of_the_mean_size": 11.2, "mean_absolute_difference_in_changes_between_members_as_percent_of_their_mean_size": 28.2}, "B2GP-PLYP-D3(BJ) against ωB97M-V": {"on_each_member's_sign": {"agree": 2, "disagree": 0}, "on_each_pair's_order": {"agree": 1, "disagree": 0}, "mean_difference": 0.8, "mean_absolute_difference_as_percent_of_the_mean_size": 23.6, "mean_absolute_difference_in_changes_between_members_as_percent_of_their_mean_size": 14.1}}}]}